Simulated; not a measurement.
{"formula": "C12H32Au2Cl8N2O6", "space_group": "P-1", "property": "spin–orbit splittings at the band edges", "method": {"name": "r²SCAN with spin–orbit coupling", "program": "dft", "known_error": "In our tests on 11 semiconductors with no atom heavier than tellurium, r²SCAN's split-off energies were typically 5% under the measured ones (in Carrier and Wei, arXiv:cond-mat/0403409), while its gaps are usually too narrow, and its spin splittings have had only one test against measurement (Sakano et al., arXiv:1205.3005)."}, "notes": ["The bands, and so the gap, were made self-consistent with spin–orbit coupling, with no atom moved.", "The crystal has an inversion, which with time reversal keeps every level twofold, so no band's spins are split.", "Coordinates of k are in the reciprocal axes of the conventional cell."], "caution": "The crystal's structure or ground state is in some doubt; see the notes after the results.", "structure": {"cell": {"a": 7.922, "b": 8.387, "c": 11.067, "alpha": 71.86, "beta": 76.39, "gamma": 74.25}, "sites": [["N", "2i", 0.1206, 0.477, 0.2413], ["H", "2i", 0.0612, 0.1626, 0.3734], ["H", "2i", 0.045, 0.5306, 0.3165], ["H", "2i", 0.1034, 0.3211, 0.13], ["H", "2i", 0.0955, 0.5308, 0.8328], ["H", "2i", 0.0916, 0.8454, 0.7175], ["H", "2i", 0.1181, 0.8492, 0.4314], ["H", "2i", 0.14, 0.5801, 0.1634], ["H", "2i", 0.1785, 0.4327, 0.529], ["H", "2i", 0.1865, 0.2564, 0.6306], ["H", "2i", 0.2822, 0.8973, 0.494], ["H", "2i", 0.2799, 0.2731, 0.3581], ["H", "2i", 0.3657, 0.3187, 0.1905], ["H", "2i", 0.4145, 0.7785, 0.3056], ["H", "2i", 0.427, 0.5905, 0.1971], ["H", "2i", 0.4986, 0.6386, 0.4458], ["H", "2i", 0.4616, 0.5887, 0.6934], ["Au", "2i", 0.2728, 0.9502, 0.9302], ["C", "2i", 0.0181, 0.3774, 0.2058], ["C", "2i", 0.0458, 0.7595, 0.6813], ["C", "2i", 0.2346, 0.7934, 0.4804], ["C", "2i", 0.2994, 0.3752, 0.2703], ["C", "2i", 0.3788, 0.6938, 0.4005], ["C", "2i", 0.4074, 0.4879, 0.2857], ["O", "2i", 0.106, 0.3506, 0.5822], ["O", "2i", 0.1867, 0.6783, 0.6007], ["O", "2i", 0.31, 0.5606, 0.3882], ["Cl", "2i", 0.153, 0.9144, 0.1446], ["Cl", "2i", 0.2768, 0.6675, 0.9496], ["Cl", "2i", 0.2875, 0.2258, 0.9131], ["Cl", "2i", 0.3761, 0.9897, 0.7117]], "relaxed_in": "r²SCAN+rVV10", "starting_structure": "a measured one from the Crystallography Open Database"}, "values": {"r²SCAN_gap_without_the_coupling_eV": 1.48, "r²SCAN_gap_with_the_coupling_eV": 1.53, "valence_top_at": "zone-boundary point k = (0.5, 0.5, 0.5)", "conduction_bottom_at": "zone-boundary point k = (0.5, 0, 0)", "valence_spin_splitting_meV": 0, "valence_spin_splitting_coefficient_α_eV_Å": 0, "conduction_spin_splitting_meV": 0, "conduction_spin_splitting_coefficient_α_eV_Å": 0}, "ground_state": {"method": "r²SCAN+rVV10", "program": "dft", "energy_above_hull_meV_per_atom": 180, "magnetic_order": "none"}, "notes_on_the_results": {"notes": ["Without the coupling, neither edge is a threefold level that lies clear of the other bands, so no split-off energy is given.", "The remaining notes are on the crystal's structure and ground state.", "In our tests on crystals of molecules, so narrow a gap in r²SCAN+rVV10 was typically 25 to 40% narrower than HSE06's."]}, "run_times": {"this_property": ["r²SCAN single point, 2 runs (62 atoms): 11 s (18 k-points) and 30 s (60 k-points) on 16 vCPUs (Intel Xeon).", "r²SCAN single point with band energies, 2 runs (62 atoms, 18 k-points): 35 s (bands at 51 k-points) and 44 s (bands at 95 k-points) on 16 vCPUs (Intel Xeon).", "r²SCAN+SOC single point with band energies (62 atoms, 18 k-points, with a search for the band edges over many further k-points): 24 s on 16 vCPUs (AMD EPYC).", "Together these used 38 vCPU-minutes."]}}